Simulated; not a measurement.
{"material": "amorphous Sr₀.₇Tb₀.₃O₁.₁₅ on 4H-SiC", "family": "amorphous insulators on GaN and silicon carbide", "design": {"channel": "4H-SiC", "host": "Sr", "guest": "Tb", "share": 0.3, "nitrogen": 0}, "what": "one cell of amorphous Sr₀.₇Tb₀.₃O₁.₁₅", "formula": "Sr32Tb14O53", "method": "Quenched from the melt with the learned potential PET-MAD, which also gave the vibrations, and relaxed with its cell in r²SCAN (our DFT code). The gap with vibrations is from one snapshot, so its difference from the gap at rest is noisy. A gap is at Γ. It passes over one filled level for every 20 anions, and up to as many empty ones that are spread over fewer than ten atoms. Our DFT code is version 0.2.0, and VASP is version 6.6.1, in our patched build r10. PET-MAD gives forces in two ways, as the gradient of its energy and by a quicker direct prediction, which needn't agree with it. This cell was quenched with the gradient, and the glasses in the method's own check against measurements with the direct forces. The optical permittivity is from r²SCAN in VASP.", "check_against_measurements": {"summary": "Barriers for holes were compared with 18 photoemission values from three groups, mostly of simple oxides on GaN. A change of insulator within one group's values was 0.63 eV off, against 1.03 eV for predicting no change, but among the metal oxides alone it was hardly better than predicting no change. Barriers for electrons failed the same check (1.6 eV off, no better than no change), and oxynitrides, the interface's own dipole and the other properties are unchecked.", "properties": {"barrier for holes": {"bar": "missed, with an error in a change of 0.63 eV, where 0.5 was allowed and predicting no change gives 1.03", "least_change_taken_as_resolved": "0.65 eV"}}, "failed": {"barrier for electrons": "an error in a change of 1.63 eV, against a bar of 0.50 and 1.60 for predicting no change"}}, "known_limit": "Against 12 measured cases on GaN and SiC, ten of this method's conduction edges were within about 0.8 eV, as often high as low. MgO's was about 3 eV too low, and that of an oxide of Al and Ti 1.5 eV too high. So a change in the barrier for electrons between insulators was no better than predicting none. Where our DFT code holds a lanthanide's 4f shell in the core, it uses pslibrary's PAW files with an added f projector. That projector was set by agreement with VASP, so a repeat in VASP isn't wholly independent.", "caveats": ["The learned potential treated Tb as Y. DFT has Tb with its 4f shell in the core, so the edges leave out any 4f levels.", "By our own rule, a cell is partly crystallised if its cations' strongest Bragg peak is over half a perfect crystal's. Glassy ones have 0.15 to 0.4 of it, and some lie between.", "The hybrid's gaps of these glasses can miss those of real films by about 2 eV either way. Silica's is 9.9 eV against a measured 8.9 (Afanas'ev and Stesmans, 2000), and MgO's barriers on GaN are 2.3 eV for holes and 0.1 for electrons, against a measured 1.2 and 2.8 (Supardan and colleagues, 2019)."], "quench_ps": 13.8, "partly_crystallised": false, "density_g_cm3": 5.246, "optical_permittivity_zz": 3.407, "gap_ev": {"r2scan": 2.514, "hse06": 3.481, "dielectric_dependent_pbe0": 4.569, "dielectric_dependent_pbe0_with_vibrations": 4.253}, "cations": {"Sr": {"anions_around": 5.094, "median_bond_angstrom": 2.501}, "Tb": {"anions_around": 5.429, "median_bond_angstrom": 2.265}}, "largest_force_left_ev_angstrom": 0.036, "structure_from_learned_potential": {"lattice_angstrom": [[12.339, 0.0, 0.0], [0.0, 12.339, 0.0], [0.0, 0.0, 12.339]], "sites_fractional": [["O", 0.2571, 0.2886, 0.3845], ["Sr", 0.3331, 0.8374, 0.1641], ["O", 0.0546, 0.069, 0.756], ["O", 0.6676, 0.9741, 0.0218], ["Sr", 0.2861, 0.3864, 0.2115], ["Sr", 0.0925, 0.8869, 0.6768], ["O", 0.6149, 0.4906, 0.7494], ["Sr", 0.0381, 0.607, 0.0774], ["O", 0.52, 0.0064, 0.5349], ["O", 0.3546, 0.4357, 0.9604], ["Sr", 0.5811, 0.3098, 0.163], ["O", 0.7261, 0.4123, 0.2689], ["Tb", 0.7584, 0.5256, 0.1287], ["O", 0.0295, 0.3093, 0.8511], ["O", 0.6634, 0.6602, 0.1802], ["Sr", 0.1737, 0.0965, 0.4522], ["Sr", 0.1442, 0.5764, 0.6841], ["Sr", 0.4161, 0.2425, 0.9393], ["O", 0.2877, 0.0237, 0.31], ["Sr", 0.7472, 0.2528, 0.3879], ["O", 0.2272, 0.1969, 0.8851], ["O", 0.6269, 0.0378, 0.7709], ["Tb", 0.6878, 0.422, 0.8883], ["Sr", 0.114, 0.3968, 0.4786], ["O", 0.3062, 0.7413, 0.3316], ["O", 0.4017, 0.2341, 0.1689], ["Tb", 0.8732, 0.6706, 0.566], ["O", 0.0594, 0.2353, 0.573], ["O", 0.9557, 0.5028, 0.557], ["Tb", 0.2536, 0.6878, 0.9258], ["Tb", 0.5428, 0.0433, 0.1271], ["O", 0.7555, 0.7065, 0.6915], ["Sr", 0.5835, 0.4656, 0.397], ["O", 0.8735, 0.1577, 0.9979], ["O", 0.8018, 0.2577, 0.5672], ["O", 0.1073, 0.0371, 0.0318], ["Tb", 0.7106, 0.1256, 0.9017], ["O", 0.902, 0.7398, 0.011], ["O", 0.6422, 0.1419, 0.244], ["Sr", 0.9186, 0.1049, 0.5719], ["Sr", 0.6404, 0.7431, 0.3606], ["Sr", 0.027, 0.8733, 0.0781], ["Sr", 0.6508, 0.0162, 0.3959], ["O", 0.1342, 0.3495, 0.0808], ["O", 0.8301, 0.4987, 0.9524], ["O", 0.9401, 0.7177, 0.4017], ["Sr", 0.8751, 0.5267, 0.3676], ["O", 0.546, 0.9157, 0.2608], ["Sr", 0.4813, 0.5841, 0.0987], ["Sr", 0.8244, 0.0857, 0.1747], ["O", 0.3145, 0.634, 0.7621], ["O", 0.5545, 0.2798, 0.4552], ["Tb", 0.032, 0.1413, 0.9126], ["Tb", 0.3553, 0.7944, 0.701], ["O", 0.3874, 0.007, 0.0477], ["O", 0.2099, 0.5661, 0.4881], ["O", 0.2255, 0.386, 0.6996], ["Sr", 0.1385, 0.7468, 0.4323], ["Sr", 0.2418, 0.1216, 0.1454], ["O", 0.8824, 0.9078, 0.2075], ["O", 0.4652, 0.2599, 0.7378], ["O", 0.4288, 0.5099, 0.2827], ["Sr", 0.3689, 0.3326, 0.5532], ["O", 0.4992, 0.7219, 0.4902], ["O", 0.7501, 0.2795, 0.8132], ["Tb", 0.3705, 0.6082, 0.4278], ["O", 0.9251, 0.4972, 0.1835], ["Sr", 0.9142, 0.3528, 0.689], ["Tb", 0.4601, 0.0853, 0.6799], ["O", 0.1732, 0.7491, 0.0795], ["Tb", 0.5977, 0.6275, 0.6293], ["O", 0.6167, 0.4566, 0.0434], ["O", 0.53, 0.7639, 0.729], ["Tb", 0.1838, 0.39, 0.9168], ["Sr", 0.5238, 0.8761, 0.8991], ["O", 0.7162, 0.5928, 0.4803], ["Sr", 0.6334, 0.3086, 0.6469], ["O", 0.411, 0.7383, 0.0037], ["Sr", 0.4131, 0.4721, 0.7684], ["O", 0.3964, 0.9578, 0.7759], ["O", 0.2994, 0.1421, 0.5999], ["O", 0.2125, 0.8227, 0.8233], ["O", 0.0339, 0.9524, 0.4899], ["O", 0.1182, 0.559, 0.9041], ["Sr", 0.2559, 0.9927, 0.9016], ["Sr", 0.3925, 0.8898, 0.4297], ["Sr", 0.9422, 0.3525, 0.0344], ["Sr", 0.6578, 0.8855, 0.647], ["O", 0.4702, 0.5019, 0.5597], ["Sr", 0.7499, 0.8157, 0.101], ["Tb", 0.1761, 0.2132, 0.708], ["O", 0.2536, 0.8347, 0.5656], ["O", 0.7544, 0.8659, 0.4722], ["O", 0.8454, 0.08, 0.3781], ["Tb", 0.9028, 0.8993, 0.3845], ["Sr", 0.4223, 0.1688, 0.356], ["O", 0.5929, 0.1948, 0.0058], ["Sr", 0.8866, 0.6625, 0.8391], ["O", 1.0, 0.7161, 0.6793]]}, "structure_after_r2scan": {"lattice_angstrom": [[12.464, -0.005, -0.179], [-0.005, 12.481, 0.222], [-0.179, 0.222, 11.965]], "sites_fractional": [["O", 0.2572, 0.2891, 0.3723], ["Sr", 0.3114, 0.8424, 0.1529], ["O", 0.0579, 0.0651, 0.7488], ["O", 0.6597, 0.9937, 0.0348], ["Sr", 0.3034, 0.3833, 0.1915], ["Sr", 0.0973, 0.8823, 0.6665], ["O", 0.6119, 0.4822, 0.7536], ["Sr", 0.0564, 0.5719, 0.0957], ["O", 0.5062, 0.0269, 0.5186], ["O", 0.3513, 0.4135, 0.9708], ["Sr", 0.5804, 0.3244, 0.16], ["O", 0.7218, 0.4258, 0.27], ["Tb", 0.7734, 0.5419, 0.1234], ["O", 0.03, 0.2995, 0.8518], ["O", 0.6691, 0.6695, 0.1933], ["Sr", 0.1771, 0.1032, 0.441], ["Sr", 0.1411, 0.5714, 0.6723], ["Sr", 0.4174, 0.2321, 0.9357], ["O", 0.2935, 0.0259, 0.3035], ["Sr", 0.7475, 0.2602, 0.3776], ["O", 0.221, 0.1898, 0.8965], ["O", 0.6225, 0.0374, 0.7733], ["Tb", 0.6834, 0.405, 0.8991], ["Sr", 0.1038, 0.3972, 0.4384], ["O", 0.3063, 0.7454, 0.3233], ["O", 0.4156, 0.2171, 0.1595], ["Tb", 0.8718, 0.6786, 0.5735], ["O", 0.0631, 0.2449, 0.5589], ["O", 0.9547, 0.5112, 0.5623], ["Tb", 0.246, 0.6823, 0.9255], ["Tb", 0.5317, 0.0467, 0.1442], ["O", 0.7599, 0.7032, 0.7095], ["Sr", 0.585, 0.4762, 0.3983], ["O", 0.8768, 0.1461, 0.9943], ["O", 0.8031, 0.2576, 0.5614], ["O", 0.1114, 0.0134, 0.0329], ["Tb", 0.712, 0.1342, 0.8981], ["O", 0.8831, 0.7001, 0.0389], ["O", 0.6398, 0.1492, 0.246], ["Sr", 0.9269, 0.1112, 0.5651], ["Sr", 0.6414, 0.7536, 0.3711], ["Sr", 0.0143, 0.8527, 0.0752], ["Sr", 0.6577, 0.0235, 0.4097], ["O", 0.1311, 0.3731, 0.0867], ["O", 0.8344, 0.4773, 0.958], ["O", 0.9384, 0.725, 0.4033], ["Sr", 0.8642, 0.5362, 0.3761], ["O", 0.5504, 0.9211, 0.2749], ["Sr", 0.4954, 0.606, 0.1117], ["Sr", 0.8102, 0.0803, 0.1698], ["O", 0.313, 0.6266, 0.7649], ["O", 0.5556, 0.291, 0.4482], ["Tb", 0.0338, 0.1297, 0.9113], ["Tb", 0.3587, 0.7867, 0.7024], ["O", 0.3896, 0.0089, 0.0336], ["O", 0.2061, 0.5572, 0.4722], ["O", 0.2299, 0.3845, 0.7133], ["Sr", 0.1386, 0.7421, 0.4185], ["Sr", 0.2464, 0.119, 0.1323], ["O", 0.8773, 0.9057, 0.202], ["O", 0.4654, 0.2592, 0.732], ["O", 0.4272, 0.5158, 0.2816], ["Sr", 0.3626, 0.3402, 0.5499], ["O", 0.4973, 0.7248, 0.497], ["O", 0.7598, 0.279, 0.803], ["Tb", 0.3691, 0.6099, 0.4271], ["O", 0.9315, 0.4777, 0.2043], ["Sr", 0.9124, 0.3537, 0.6875], ["Tb", 0.4594, 0.0878, 0.6751], ["O", 0.1611, 0.7349, 0.0823], ["Tb", 0.5996, 0.6273, 0.6409], ["O", 0.6213, 0.483, 0.0467], ["O", 0.5345, 0.7642, 0.7424], ["Tb", 0.1809, 0.3882, 0.9106], ["Sr", 0.5129, 0.8889, 0.9084], ["O", 0.7126, 0.5999, 0.493], ["Sr", 0.633, 0.3129, 0.6422], ["O", 0.3994, 0.7454, 0.006], ["Sr", 0.4142, 0.4681, 0.7755], ["O", 0.3918, 0.955, 0.7664], ["O", 0.2953, 0.1472, 0.5982], ["O", 0.2155, 0.8182, 0.8195], ["O", 0.041, 0.9599, 0.4812], ["O", 0.1102, 0.5554, 0.8986], ["Sr", 0.2506, 0.9892, 0.8885], ["Sr", 0.3925, 0.8894, 0.4258], ["Sr", 0.9428, 0.338, 0.0401], ["Sr", 0.6685, 0.8785, 0.6691], ["O", 0.4664, 0.5038, 0.5619], ["Sr", 0.7432, 0.818, 0.0977], ["Tb", 0.1745, 0.216, 0.7045], ["O", 0.2525, 0.8168, 0.5591], ["O", 0.7623, 0.8688, 0.4895], ["O", 0.8461, 0.0816, 0.3745], ["Tb", 0.9036, 0.903, 0.3853], ["Sr", 0.4269, 0.1693, 0.3648], ["O", 0.6133, 0.2462, 0.9831], ["Sr", 0.9015, 0.6385, 0.852], ["O", 0.0037, 0.7171, 0.6861]]}, "run_times": ["r²SCAN and HSE06 on the channel's crystal in our DFT code (8 atoms): 8 s on 16 vCPUs (Intel Xeon).", "melt and quench of the insulator on the channel with PET-MAD, 10 runs (266 atoms): 1,150 to 1,817 s each on 16 vCPUs (AMD EPYC).", "r²SCAN relaxation of the stack in our DFT code, 10 runs (362 atoms): 271 to 878 s each on 16 vCPUs (Intel Xeon).", "melt, quench and vibrations of the glass with PET-MAD, on its energy's gradient, 6 runs (99 atoms): 2,943 to 3,031 s each on 4 vCPUs (AMD EPYC).", "r²SCAN relaxation of the glass in our DFT code, 6 runs (99 atoms): 138 to 804 s each on 16 vCPUs (AMD EPYC, Intel Xeon).", "levels of the glass in our DFT code, once with HSE06 and twice with dielectric-dependent PBE0, 6 runs (99 atoms): 271 to 1,131 s each on 16 vCPUs (AMD EPYC, Intel Xeon)."]}